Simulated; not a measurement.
{"formula": "Co2HfSi", "space_group": "Fm-3m", "property": "relaxed structure and formation energy", "method": {"name": "r²SCAN", "program": "dft", "known_error": "On magnetic metals in our tests, it missed measured formation enthalpies by 0.08 eV per atom and volumes by 2% on average. Its competing phases and elements may have used any of our builds. Put on one zero, their energies agreed within 0.13 meV per atom in nine of ten, but about one magnetic run in fifty ended in another state."}, "notes": ["A learned potential took the relaxation's first steps, and DFT finished it. No distortion of lower symmetry was looked for, except any that an order of spins or orbitals brings, so the crystal may be unstable against one.", "The values with spin–orbit coupling rest on a further run, with no atom moved and the spins started along c. All the others leave it out.", "The hull is built from a list of measured and predicted phases of these elements, in the same method. Most of those were relaxed by a learned potential and then loosely by DFT, which in a few left the potential's cell as it was.", "In our tests the cohesive energies of 22 transition metals missed by 0.4 eV per atom on average, and a compound carries its elements' errors in proportion.", "The states at the Fermi level are averaged over about 0.1 eV.", "The formation energy is relative to ferromagnetic fcc Co (lower in r²SCAN than its usual form), hcp Hf and diamond Si.", "Our list of phases has no other structure of this formula, so none was compared.", "r²SCAN puts the magnetic metals Cr, Fe and Co too low in energy beside many of their compounds, so one that has been made can seem unstable, most of all where that element is among its competing phases. In our tests, the formation energies of CoSb, Co₂P, Zr₂Co, HfCo₂, FeGe, FeSi and Cr₃Si lay about 0.1 to 0.2 eV per atom above measured ones, but those of Pt's alloys with Cr or Fe (CrPt₃, FePt, FePt₃ and Fe₃Pt) lay about as far below.", "r²SCAN can give a metal moments that are too large, or that the real one lacks, and can choose the wrong order."], "structure": {"cell": {"a": 5.919}, "sites": [["Co", "8c", 0.25, 0.25, 0.25], ["Hf", "4a", 0, 0, 0], ["Si", "4b", 0.5, 0.5, 0.5]], "relaxed_in": "r²SCAN", "before_relaxation": {"source": "a calculated one from the Alexandria database", "space_group": "Fm-3m", "cell": {"a": 5.952}, "sites": [["Co", "8c", 0.25, 0.25, 0.25], ["Hf", "4a", 0, 0, 0], ["Si", "4b", 0.5, 0.5, 0.5]]}}, "values": {"formation_energy_eV_per_atom": -0.571, "energy_above_hull_meV_per_atom": 70, "cohesive_energy_eV_per_atom": 5.69, "band_gap_eV": 0.0, "states_at_fermi_level_per_eV_per_atom": 0.17, "unenhanced_sommerfeld_coefficient_mJ_per_K2_per_mol_of_atoms": 0.41, "density_g_per_cm3": 10.39, "volume_Å3_per_atom": 12.96, "magnetic_order": "ferromagnetic", "kind_of_order_is_decided_in_this_method": true, "net_moment_μB_per_formula_unit": 2.0, "formation_energy_with_spin_orbit_eV_per_atom": -0.573, "band_gap_with_spin_orbit_eV": 0.0, "states_at_fermi_level_with_spin_orbit_per_eV_per_atom": 0.17, "dimensions_of_bonding": 3, "is_polar": false, "nearest_neighbours_Å": {"Co–Hf": 2.56, "Co–Si": 2.56}, "neighbours": {"Co": "4 Si at 2.56 Å, 4 Hf at 2.56 Å and 6 Co at 2.96 Å", "Hf": "8 Co at 2.56 Å and 6 Si at 2.96 Å", "Si": "8 Co at 2.56 Å and 6 Hf at 2.96 Å"}, "lowest_mixture_of_other_formulas": [{"formula": "Hf6Co16Si7", "space_group": "Fm-3m", "share_of_atoms": 0.725, "formation_energy_eV_per_atom": -0.605, "structure_is_from": "the Materials Project"}, {"formula": "HfCoSi", "space_group": "Pnma", "share_of_atoms": 0.225, "formation_energy_eV_per_atom": -0.804, "structure_is_from": "the Materials Project"}, {"formula": "HfCo", "space_group": "Pm-3m", "share_of_atoms": 0.05, "formation_energy_eV_per_atom": -0.412, "structure_is_from": "the Materials Project"}], "energy_above_that_mixture_meV_per_atom": 70}, "notes_on_the_results": {"notes": ["The relaxed crystal is itself among the listed phases, one built by analogy with a form of Co₂TiSi.", "Its electrons could fill whole bands, but these overlap the next by at least 1.05 eV."]}, "run_times": {"relaxation_and_ground_state": ["The learned potential PET-OMat, first guess at the structure, which DFT may not use (4 atoms): 9 s on 4 vCPUs (AMD EPYC).", "r²SCAN single point, 9 runs: from 5 s (4 atoms, 6×6×6 k-mesh, spin-polarised) to 45 s (8 atoms, 864 k-points, spin-polarised) on 4 vCPUs (Intel Xeon), summing to 3.1 min.", "r²SCAN single point (16 atoms, 256 k-points, spin-polarised, light settings): 15 s on 16 vCPUs (Intel Xeon).", "r²SCAN relaxation (4 atoms, 9×9×9 k-mesh, spin-polarised, 5 steps): 8 s on 4 vCPUs (Intel Xeon).", "r²SCAN relaxation, 3 runs (spin-polarised): from 11 s (4 atoms, 16×16×16 k-mesh, 4 steps) to 23 s (8 atoms, 864 k-points, 5 steps) on 16 vCPUs (Intel Xeon), summing to 51 s.", "r²SCAN single point (4 atoms, 1,024 k-points, spin-polarised, light settings): 1.7 min on 4 vCPUs (Intel Xeon).", "r²SCAN single point with band energies, 2 runs (4 atoms, 16×16×16 k-mesh, spin-polarised): 18 s (bands at 5 k-points) and 22 s (bands at 145 k-points) on 4 vCPUs (Intel Xeon).", "r²SCAN single point with density of states (4 atoms, 14×14×14 k-mesh, spin-polarised): 16 s on 4 vCPUs (Intel Xeon).", "r²SCAN+SOC single point with density of states (4 atoms, 14×14×14 k-mesh): 27 s on 16 vCPUs (Intel Xeon).", "Together these used 49 vCPU-minutes."]}}